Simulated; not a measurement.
{"formula": "Mn3O2F4", "space_group": "C2/m", "property": "band gap", "method": {"name": "HSE06, without phonons or spin–orbit coupling", "program": "dft", "known_error": "In our tests on 44 magnetic insulators of 3d metals, HSE06 missed the measured gap, mostly an edge of absorption, by 0.7 eV on average, and was usually too wide."}, "notes": ["Whether the gap is direct is judged in the zone of the magnetic cell, which is twice as large as the crystal's primitive cell and folds its bands.", "The remaining notes are on the crystal's structure and ground state.", "r²SCAN+U can choose the wrong magnetic order, or give one to a crystal that really has none."], "caution": "The crystal's structure or ground state is in some doubt; see the notes after the results.", "values": {"band_gap_eV": 2.18, "gap_type": "indirect, but nearly direct", "least_direct_gap_eV": 2.2, "sizes_of_the_largest_moments_within_atomic_spheres_μB": {"Mn": 4.21}}, "structure": {"cell": {"a": 9.007, "b": 7.091, "c": 6.993, "beta": 109.91}, "sites": [["Mn", "2a", 0, 0, 0], ["Mn", "2c", 0, 0, 0.5], ["Mn", "4i", 0.3332, 0, 0.8378], ["Mn", "4i", 0.3528, 0, 0.3304], ["O", "4i", 0.2467, 0, 0.0415], ["O", "4i", 0.4284, 0, 0.6274], ["F", "4g", 0, 0.3068, 0], ["F", "4i", 0.1291, 0, 0.3116], ["F", "8j", 0.1678, 0.1903, 0.6791]], "relaxed_in": "r²SCAN+U (U = 1.7 eV on Mn)", "starting_structure": "a calculated one from the Materials Project"}, "ground_state": {"method": "r²SCAN+U", "program": "dft", "energy_above_hull_meV_per_atom": 44, "band_gap_eV": 0.96, "magnetic_order": "antiferromagnetic"}, "notes_on_the_results": {"notes": ["The remaining notes are on the crystal's structure and ground state.", "Another structure of this formula, one from the Materials Project in space group P4_2/mnm, lies 14 meV per atom below the crystal.", "In its magnetic order, a distortion strains the crystal by up to 0.3% and shifts atoms by up to 0.02 Å, which is averaged out in the structure that is given."]}, "run_times": {"this_property": ["HSE06 single point with band energies (36 atoms, 18 k-points, bands at 7 k-points, spin-polarised): 73 s on 16 vCPUs (AMD EPYC)."]}}